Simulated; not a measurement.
{"formula": "CrOCl", "space_group": "Pmmn", "property": "lattice thermal conductivity", "of": {"temperature_K": 600}, "method": {"name": "the phonons' Boltzmann equation with three-phonon, four-phonon and isotope scattering but none by spins, and wave-like tunnelling between branches, on forces from r²SCAN+U+rVV10", "program": "The DFT code, phono3py 4.13 and FourPhonon 1.3, with our own scripts for the force constants", "known_error": "In our test of r²SCAN+rVV10 near 300 K on 14 crystals of layers or chains, and none of molecules, it was typically a factor of 1.4 from the measured value, and mostly too high. None of those was a metal or a magnet, or held hydrogen."}, "notes": ["The conductivity is a mean over directions, for the perfect lattice as it is at 0 K, whether or not that survives to this temperature.", "The force constants were fitted to the forces in 156 randomly displaced supercells, with Born charges found by perturbation theory with PBEsol+U, on the crystal as relaxed in that, with a U of 2.8 eV on Cr.", "Across weak bonds the value is the least sure: in three layered crystals, other random supercells moved it by 11 to 24%, and the ratio of the best direction to the worst by up to 37%.", "The forces are those of the ferromagnetic state that was calculated, at 0 K. Heat that the spins carry is left out, and so is their scattering of phonons. That scattering would lower the lattice's part, above all where the spins are disordered. In our test at 300 K, MnF₂, MnO and MnTe, and NiO and Fe₂O₃ with a U, came out at 0.7 to 1.4 times their measured conductivities, but Cr₂O₃ at 3.4 times.", "The strongest bonds set the cubic forces' share, which says little of a loosely held atom.", "The carriers' medians are weighted by the heat that each mode carries, and that of the free path needn't be the product of the other two. These medians follow whichever modes still carry the heat, so more scattering can raise them.", "The carriers' speed along a direction is only its part that way, and the figures that name no direction are of the mean.", "Branches are counted from the lowest at each wavevector.", "The phonons' mesh has 1,995 wavevectors, and a listed mode's share of the heat is that of all its equivalent wavevectors together. The modes nearest Γ also stand for the longer waves that the mesh misses, so their shares, and those of the lowest frequencies, depend on the mesh. The four-phonon rates are sampled at random, so the lifetime and share of a mode that is scattered mostly that way can be far off.", "Tunnelling between branches is in the conductivity, and is left out of the shares of the heat and of the medians.", "The grains' walls are taken to scatter every phonon. The values by axis within one grain include tunnelling.", "The crystal is taken as perfectly ordered, and any mixing of its elements on one kind of site, as in a solid solution, would usually lower the conductivity, and greatly if their masses differ widely.", "The heat capacity and the diffusivity too are the vibrations' alone.", "Wavevectors q are in the reciprocal axes of the conventional cell.", "The remaining notes are on the crystal's structure and ground state.", "In our tests on oxides, the gap in r²SCAN with a U missed measured ones by 0.5 eV on average, and was about as often too wide as too narrow.", "r²SCAN+U+rVV10 can choose the wrong magnetic order, or give one to a crystal that really has none."], "caution": "Some of these results are doubtful; see the notes after them.", "values": {"conductivity_W_per_m_K": 12, "conductivity_by_axis_W_per_m_K": {"a": 20, "b": 16, "c": 0.98}, "isotopically_pure_conductivity_W_per_m_K": 12, "conductivity_in_100_nm_grains_W_per_m_K": 8.1, "conductivity_by_axis_within_one_100_nm_grain_W_per_m_K": {"a": 14, "b": 10, "c": 0.56}, "frequency_below_which_heat_is_carried_in_100_nm_grains_cm-1": {"50%": 144, "90%": 378}, "percent_of_heat_by_the_lowest_three_branches_in_100_nm_grains": 52, "lattice_thermal_diffusivity_mm2_per_s": 5.0, "isochoric_heat_capacity_MJ_per_m3_K": 2.46, "heat_carriers": {"median_free_path_nm": 24, "median_speed_km_per_s": 3.8, "median_lifetime_ps": 6.0, "percent_of_heat_capacity_that_carries_half_the_heat": 2.4}, "heat_carriers_along_the_best_direction": {"median_speed_km_per_s": 3.5, "median_lifetime_ps": 5.7, "percent_of_heat_capacity_that_carries_half_the_heat": 1.7}, "heat_carriers_along_the_worst_direction": {"median_speed_km_per_s": 1.8, "median_lifetime_ps": 34, "percent_of_heat_capacity_that_carries_half_the_heat": 0.07}, "frequency_below_which_heat_is_carried_cm-1": {"50%": 92, "90%": 292}, "percent_of_heat_by_frequency_cm-1": {"0 to 50": 30, "50 to 100": 22, "100 to 150": 14, "150 to 200": 17, "200 to 250": 5, "250 to 300": 3, "300 to 350": 2, "350 to 400": 2, "400 to 450": 1, "450 to 500": 2, "over 500": 3}, "percent_of_heat_by_branch": {"1": 11, "2": 25, "3": 29, "4": 11, "5": 7, "6": 3, "7 to 18": 14}, "modes_that_carry_the_most_heat": [{"branch": 2, "at": "q = (0, 1/15, 0)", "equivalent_wavevectors": 2, "frequency_cm-1": 24, "speed_km_per_s": 4.1, "lifetime_ps": 380, "percent_of_heat": 4.3}, {"branch": 2, "at": "q = (1/19, 0, 0)", "equivalent_wavevectors": 2, "frequency_cm-1": 22, "speed_km_per_s": 3.9, "lifetime_ps": 440, "percent_of_heat": 4.2}, {"branch": 3, "at": "q = (1/19, 0, 1/7)", "equivalent_wavevectors": 4, "frequency_cm-1": 43, "speed_km_per_s": 6.8, "lifetime_ps": 40, "percent_of_heat": 2.2}, {"branch": 3, "at": "q = (1/19, 0, 0)", "equivalent_wavevectors": 2, "frequency_cm-1": 41, "speed_km_per_s": 7.3, "lifetime_ps": 64, "percent_of_heat": 2.1}, {"branch": 2, "at": "q = (0, 1/15, 1/7)", "equivalent_wavevectors": 4, "frequency_cm-1": 27, "speed_km_per_s": 3.7, "lifetime_ps": 100, "percent_of_heat": 1.7}, {"branch": 3, "at": "q = (1/19, 1/15, 1/7)", "equivalent_wavevectors": 8, "frequency_cm-1": 57, "speed_km_per_s": 6.1, "lifetime_ps": 20, "percent_of_heat": 1.6}, {"branch": 3, "at": "q = (1/19, 1/15, 0)", "equivalent_wavevectors": 4, "frequency_cm-1": 56, "speed_km_per_s": 6.2, "lifetime_ps": 33, "percent_of_heat": 1.5}, {"branch": 2, "at": "q = (1/19, 0, 1/7)", "equivalent_wavevectors": 4, "frequency_cm-1": 25, "speed_km_per_s": 3.6, "lifetime_ps": 85, "percent_of_heat": 1.3}], "heat_capacity_weighted_anharmonic_linewidth_percent_of_frequency": 1.8, "cubic_forces_at_classical_thermal_displacements_percent_of_harmonic": 20, "four_phonon_percent_of_heat_carrying_phonons_scattering": 20, "tunnelling_percent_of_conductivity": 1}, "structure": {"origin_choice": 2, "cell": {"a": 3.19, "b": 3.858, "c": 7.706}, "sites": [["Cr", "2a", 0.25, 0.25, 0.1091], ["O", "2b", 0.25, 0.75, 0.0538], ["Cl", "2b", 0.25, 0.75, 0.6713]], "relaxed_in": "r²SCAN+U+rVV10 (U = 1 eV on Cr)", "starting_structure": "a calculated one from the Materials Project"}, "ground_state": {"method": "r²SCAN+U+rVV10", "program": "dft", "energy_above_hull_meV_per_atom": 24, "magnetic_order": "ferromagnetic", "kind_of_order_is_decided_in_this_method": false}, "notes_on_the_results": {"notes": ["The conductivity would be 33% higher without four-phonon scattering, and 3% lower in the relaxation-time approximation.", "Our own correction for the longest sound waves, which phono3py's mesh samples poorly, gives 9% of the conductivity.", "By the fitted force constants, the lowest optical mode at Γ is 102 cm⁻¹, moving the atoms mostly along b, with 98% of its kinetic energy on Cl; and the lowest mode of the waves that double the cell, at q = (0, 0, 1/2), is 29 cm⁻¹, moving the atoms mostly along b, with 55% of its kinetic energy on Cr, 28% on Cl and 17% on O. Under 40 cm⁻¹ the fit can be off by tens of cm⁻¹, and can hide a weak instability. A mode can be low because its atoms are heavy, so these shares needn't show which atom is held most loosely.", "A separate calculation of its harmonic spectrum, by frozen waves, found no imaginary mode at its own wavevectors.", "The remaining notes are on the crystal's structure and ground state.", "The magnetic order is undecided, since the lowest states are too close to rank with confidence.", "The gap depends on the order: in r²SCAN+U+rVV10 and on the same k-points, another state, with opposed spins and no net moment, has a gap that is 0.10 eV wider."]}, "run_times": {"this_property": ["Drawing of randomly displaced supercells: 1 s on 4 vCPUs (AMD EPYC).", "r²SCAN+U+rVV10 single point, 160 runs (spin-polarised): from 5 s (18 atoms, 20 k-points) to 22 s (30 atoms, 20 k-points) on 16 vCPUs, summing to 31 min.", "PBEsol+U single point (6 atoms, 100 k-points, spin-polarised): 5 s on 4 vCPUs (AMD EPYC).", "PBEsol+U relaxation (6 atoms, 100 k-points, spin-polarised, 9 steps): 19 s on 4 vCPUs (AMD EPYC).", "PBEsol+U relaxation (6 atoms, 378 k-points, spin-polarised, 2 steps): 6 s on 16 vCPUs (AMD EPYC).", "PBEsol+U single point with band energies, 3 runs (6 atoms, 378 k-points, spin-polarised): from 9 s (bands at 17 k-points) to 16 s (bands at 110 k-points) on 4 vCPUs (AMD EPYC), summing to 37 s.", "PBEsol+U DFPT permittivity and Born charges with their ground state (6 atoms, 168 k-points, further k-points of its own for the field's response, spin-polarised): 22 s on 16 vCPUs (AMD EPYC).", "phono3py and FourPhonon, phonon Boltzmann transport with three-phonon scattering and randomly sampled four-phonon processes, after a fit of force constants to given forces (6 atoms, 1,995 three-phonon q-points): 4.3 min on 16 vCPUs (AMD EPYC).", "Together these used 9.7 vCPU-hours."]}}